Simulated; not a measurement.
{"formula": "ZnIn2Se2S2", "space_group": "C2", "property": "relaxed structure and formation energy", "method": {"name": "r²SCAN+rVV10", "program": "dft", "known_error": "On compounds with a large volume per atom in our tests, it missed measured formation enthalpies by 0.06 eV per atom and volumes by 1.7% on average. Its competing phases and elements may have used one too. Put on one zero, their energies agreed within 0.13 meV per atom in nine of ten, but about one magnetic run in fifty ended in another state."}, "notes": ["A learned potential took the relaxation's first steps, and DFT finished it. No distortion of lower symmetry was looked for, except any that an order of spins or orbitals brings, so the crystal may be unstable against one.", "The hull is built from a list of measured and predicted phases of these elements, in the same method. Most of those were relaxed by a learned potential and then loosely by DFT, which in a few left the potential's cell as it was.", "A label such as In1 counts that element's sites, in the structure's order.", "The formation energy is relative to hcp Zn, fcc In, trigonal Se and orthorhombic S₈.", "Our list of phases has no other structure of this formula, so none was compared.", "The gap in r²SCAN+rVV10 is typically 20 to 30% too narrow, by our tests."], "structure": {"cell": {"a": 7.849, "b": 11.291, "c": 5.585, "beta": 134.44}, "sites": [["Zn", "2a", 0, 0, 0], ["In", "2a", 0, 0.503, 0], ["In", "2b", 0, 0.7586, 0.5], ["Se", "4c", 0.2104, 0.1372, 0.477], ["S", "4c", 0.2469, 0.3772, 0.9741]], "relaxed_in": "r²SCAN+rVV10", "before_relaxation": {"source": "a calculated one from the Open Quantum Materials Database", "space_group": "C2", "cell": {"a": 7.931, "b": 11.497, "c": 5.659, "beta": 134.09}, "sites": [["Zn", "2a", 0, 0, 0], ["In", "2a", 0, 0.5028, 0], ["In", "2b", 0, 0.7589, 0.5], ["Se", "4c", 0.212, 0.1357, 0.4786], ["S", "4c", 0.2496, 0.3773, 0.98]]}}, "values": {"formation_energy_eV_per_atom": -0.768, "energy_above_hull_meV_per_atom": 20, "cohesive_energy_eV_per_atom": 3.42, "band_gap_eV": 1.63, "gap_is_direct": true, "least_direct_gap_eV": 1.63, "density_g_per_cm3": 4.86, "volume_Å3_per_atom": 25.24, "magnetic_order": "none", "dimensions_of_bonding": 3, "is_polar": true, "nearest_neighbours_Å": {"Zn–S": 2.34, "Zn–Se": 2.46, "In–S": 2.49}, "neighbours": {"Zn": "2 S at 2.34 Å and 2 Se at 2.46 Å [ZnS₂Se₂ tetrahedron, angles 102 to 114°]", "In1": "2 S at 2.49 Å and 2 Se at 2.59 Å [InS₂Se₂ tetrahedron]", "In2": "2 S at 2.49 Å and 2 Se at 2.58 Å [InS₂Se₂ tetrahedron, angles 106 to 116°]", "Se": "1 Zn at 2.46 Å and 2 In at 2.58 and 2.59 Å", "S": "1 Zn at 2.34 Å and 2 In at 2.49 Å"}, "shortest_distances_of_other_pairs_Å": {"Zn–In": 3.9, "In–In": 3.93}, "lowest_mixture_of_other_formulas": [{"formula": "ZnIn2S4", "space_group": "Fd-3m", "share_of_atoms": 0.5, "formation_energy_eV_per_atom": -0.838, "structure_is_from": "the Materials Project"}, {"formula": "ZnIn2Se4", "space_group": "I-4", "share_of_atoms": 0.5, "formation_energy_eV_per_atom": -0.737, "structure_is_from": "the Materials Project"}], "energy_above_that_mixture_meV_per_atom": 20}, "notes_on_the_results": {"notes": ["Through its 2 Se and 2 S, Zn shares corners with 8 In. Through its 2 Se and 2 S, each In shares corners with 4 Zn and 4 In (In–S/Se–In 102 to 104°).", "No moments survive from a start with parallel spins.", "The band gap is direct, at Γ."]}, "run_times": {"relaxation_and_ground_state": ["The learned potential PET-MAD, first guess at the structure, which DFT may not use (7 atoms): 14 s on 4 vCPUs (Intel Xeon).", "r²SCAN+rVV10 single point, 2 runs (7 atoms): 18 s (48 k-points, spin-polarised) and 28 s (224 k-points) on 4 vCPUs (AMD EPYC).", "r²SCAN+rVV10 relaxation (7 atoms, 48 k-points, 6 steps): 24 s on 4 vCPUs (AMD EPYC).", "r²SCAN+rVV10 single point with band energies, 2 runs (7 atoms, 48 k-points): 10 s (bands at 5 k-points) and 23 s (bands at 94 k-points) on 4 vCPUs (AMD EPYC).", "Together these used 7.8 vCPU-minutes."]}}